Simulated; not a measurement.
{"formula": "BiCdO2I", "space_group": "P2_1/m", "property": "refractive index and optical absorption", "method": {"name": "r²SCAN with spin–orbit coupling, by independent particles, with the shift that would give HSE06's gap without the coupling, and without excitons, local fields or phonons", "program": "dft", "known_error": "In our tests it missed 15 measured gaps of compounds of Tl, Pb or Bi by 0.4 eV on average, mostly too low, and eight refractive indices were 4% too high."}, "notes": ["Each transition is smeared by 0.1 eV, which limits how well an onset is placed.", "The remaining notes are on the crystal's structure and ground state.", "Without spin–orbit coupling, a wide gap in r²SCAN+rVV10 of an oxide of Bi is typically within about 10% of the measured edge of absorption.", "With spin–orbit coupling a gap in r²SCAN+rVV10 is usually too narrow, so it needn't be nearer the real one than the gap without."], "structure": {"cell": {"a": 6.829, "b": 4.211, "c": 7.692, "beta": 98.95}, "sites": [["Bi", "2e", 0.1666, 0.25, 0.3989], ["Cd", "2e", 0.1344, 0.25, 0.8962], ["O", "2e", -0.0095, 0.25, 0.1426], ["O", "2e", 0.9625, 0.25, 0.5976], ["I", "2e", 0.5173, 0.25, 0.7877]], "relaxed_in": "r²SCAN+rVV10", "starting_structure": "a calculated one from the Alexandria database"}, "values": {"refractive_index_at_long_wavelengths": 2.32, "electronic_permittivity": 5.4, "refractive_index_at_589_nm": 2.46, "refractive_index_at_589_nm_by_polarisation": {"along b": 2.4, "at 45° from a": 2.44, "at 36° from c": 2.54}, "birefringence_at_long_wavelengths": 0.119, "birefringence_at_589_nm": 0.139, "abbe_number": 12, "onset_of_direct_absorption_at_1_per_μm_eV": 3.06, "onset_above_band_gap_eV": 0.19, "onset_of_direct_absorption_at_10_per_μm_eV": 3.46, "direct_absorption_at_589_nm_per_μm": 0, "efficiency_of_an_ideal_solar_cell_0.5_μm_thick_by_direct_absorption_percent": 3.5}, "ground_state": {"method": "r²SCAN+rVV10", "program": "dft", "energy_above_hull_meV_per_atom": 20, "magnetic_order": "none"}, "notes_on_the_results": {"notes": ["Every transition is moved up by 0.54 eV, which without the coupling would make the least direct gap 3.43 eV, as in HSE06. The coupling narrows r²SCAN's least direct gap by 0.37 eV, to 2.52 eV, which the shift makes 3.06 eV. It narrows r²SCAN's band gap by 0.23 eV, and the same change turns the 3.09 eV in HSE06 into 2.87 eV.", "Some polarisation reaches 1 per μm at 3.06 eV, and at 3.16 eV all of them do, a spread of 0.11 eV. The first polarisation lies at 41° from c and the last at 35° from a, 87° apart.", "Up to 10 eV, the mean ε₂, smoothed by 0.1 eV, has a peak of 6.9 at 5.0 eV.", "Sunlight (AM1.5G) offers 2.6 mA/cm² above the band gap of 2.87 eV, of which a film 500 nm thick on a mirror, with no reflection at its front, absorbs 1.5 by direct transitions. With only the radiative loss of a perfect absorber with that gap, a film's efficiency would be 3.5%.", "Without the coupling, by the same functional and shift, absorption would reach 1 per μm at 3.43 eV, which is 0.34 eV above its band gap of 3.09 eV; the index at 589 nm would be 2.40; the Abbe number would be 15.0; a film's efficiency would be 1.4%.", "The remaining notes are on the crystal's structure and ground state.", "The crystal lies 20 meV per atom above another structure of this formula, one from our own calculations in space group C2/m."]}, "run_times": {"this_property": ["r²SCAN single point, 2 runs (10 atoms): 5 s (48 k-points) and 12 s (180 k-points) on 4 vCPUs (AMD EPYC).", "r²SCAN single point with band energies (10 atoms, 48 k-points, bands at 115 k-points): 9 s on 16 vCPUs (Intel Xeon).", "r²SCAN single point with band energies, 3 runs (10 atoms, 48 k-points): from 7 s (bands at 15 k-points) to 19 s (bands at 35 k-points) on 4 vCPUs, summing to 43 s.", "HSE06 single point with band energies (10 atoms, 50 k-points, bands at 7 k-points): 25 s on 16 vCPUs (Intel Xeon).", "r²SCAN+SOC single point with band energies (10 atoms, 48 k-points, with a search for the band edges over many further k-points): 14 s on 16 vCPUs (Intel Xeon).", "r²SCAN+SOC single point with independent-particle optics (10 atoms, 72 k-points, 1,944-point k-mesh for the optics, 212 bands): 13 min on 16 vCPUs (Intel Xeon).", "r²SCAN single point with independent-particle optics (10 atoms, 72 k-points, 1,944-point k-mesh for the optics, 106 bands): 90 s on 16 vCPUs (Intel Xeon).", "r²SCAN single point with independent-particle optics (10 atoms, 80 k-points, 106 bands, k·p interpolation between the k-points): 63 s on 4 vCPUs (Intel Xeon).", "Together these used 4.2 vCPU-hours."]}}